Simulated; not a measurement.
{"property": "adsorption energy", "adsorbate": "SiCl4", "adsorbate_name": "silicon tetrachloride", "adsorbate_formula": "Cl4Si", "surface": "TiN(111), with a full layer of O in the places of the next N, and H on one O in three", "series": ["Adsorption of the chlorosilanes on TiN(111), with a full layer of O in the places of the next N, and H on one O in three, changing the number of Cl", "Adsorption of the methylchlorosilanes on TiN(111), with a full layer of O in the places of the next N, and H on one O in three, changing the number of Cl", "Adsorption of the compounds SiX4 on TiN(111), with a full layer of O in the places of the next N, and H on one O in three, changing the ligands", "Adsorption of the compounds MCl4 on TiN(111), with a full layer of O in the places of the next N, and H on one O in three, changing the central atom M", "Adsorption of SiCl4 on the metals, nitrides and oxides that meet in selective deposition, changing the surface", "Adsorption of SiCl4 on TiN(111), changing how the surface is ended"], "definition": "The energy of the slab with one adsorbate, less those of the relaxed clean slab and the free adsorbate, so that a negative one means binding. It has no zero-point, thermal or spin–orbit term.", "method": "Plane-wave PAW DFT, with a dipole correction and Gaussian smearing of 0.2 eV, extrapolated to none. r²SCAN+rVV10 relaxed the slabs at a cutoff of 570 eV with a shifted 2×2 mesh, and their energies are single points with a shifted 3×3 mesh. rev-vdW-DF2 and vdW-DF2 each relaxed the lowest structure and its references again, with no search of its own (so a looser form may be lower in it) and with the slab scaled to its own lattice, at 510 eV (570 for vdW-DF2). The free adsorbate is in a box, at Γ with 0.01 eV of smearing. The DFT code's cutoffs are the middle of a smooth edge, and its single points have its search for lower electronic states. The slab's runs have no spin.", "slab": "The slab was cut from the bulk crystal, with 7 atomic layers, of which 4 are Ti. The lowest 3 are held at the bulk's places. A held layer of O covers its back. Its cell has 48 Ti, 36 N, 24 O and 4 H, and one adsorbate on one side, which is 1.08 per nm².", "search": "The learned potential PET-MAD with D3 and another learned potential proposed poses from 208 starts and 48 further moves. DFT took a few steps in 10 trials, and went on to relax 4. The search was for the whole molecule, and didn't look for its reactions, whose products may lie much lower. Starts were put in contact, so a barrier may lie between the gas and a structure here.", "known_errors": "This sort of face wasn't checked against measurements. On others r²SCAN+rVV10 mostly bound small adsorbates too strongly, with mean errors of 23% for atoms, radicals and CO on bare metals, 31% for other molecules there and 41% on bare conducting compounds. Against the RPA on its own structures, on Cu, Ru, Mo and TiN, r²SCAN+rVV10 bound molecules more strongly by 0.42 eV on average (44%, in 38 cases), and atoms and radicals by 0.45 eV (12%, in 17). rev-vdW-DF2 did so by 21% and 13%. In 70 random cases, two searches that were at least as thorough as this one differed by over 0.05 eV in five (by up to 1.2 eV, or about 50%), and in a sixth only one of them found a minimum with the molecule whole. So a lower structure is missed in a few per cent or more. In 25 cases, 1.3 to 2 times the area moved the energy by 0.02 eV on average (1%), and 0.19 at most. On ten metallic faces two more held layers moved CO's and O's energies by 0.06 eV on average (2%), and by 0.13 at most.", "notes": ["The full, ordered layer is an idealised ending."], "adsorption_energy_eV": {"r²SCAN+rVV10": -0.52, "rev-vdW-DF2": -0.46, "vdW-DF2": -0.49}, "agreement": "The 3 functionals agree on the sign. They span 0.06 eV, or 12% of r²SCAN+rVV10's value.", "log10_of_the_desorption_rate_per_s": {"about": "Only an estimate, which takes the binding energy for the barrier. Its prefactor of 1e16 per second is assumed, and could be off by two or three powers of ten. Each 0.1 eV of error in the energy is about another, and r²SCAN+rVV10 mostly binds too strongly, so the true rate is probably higher, and may lie outside the range. A reaction may come first.", "150 °C": {"r²SCAN+rVV10": 10, "range_over_the_functionals": [10, 11]}, "300 °C": {"r²SCAN+rVV10": 11, "range_over_the_functionals": [11, 12]}}, "in_r²SCAN+rVV10": {"geometry": {"about": "A bond here is a distance within 0.4 Å of the sum of two covalent radii, or 0.3 Å with H.", "binding": "No atom of it is within bonding distance of the surface, and it has no ordinary hydrogen bond.", "pair_that_comes_nearest_to_a_bond_ang": {"adsorbate Cl to surface H": 2.72}, "height_of_its_lowest_Cl_over_the_outermost_O_ang": 2.88, "its_most_changed_bonds_free_and_adsorbed_ang": {"Si–Cl": [[2.022, 2.024], [2.022, 2.024], [2.022, 2.023], [2.022, 2.023]]}, "largest_move_in_the_slab_but_for_H_ang": {"O": 0.01}, "shortest_distance_to_its_periodic_images_ang": 7.26}, "parts_of_the_energy_eV": {"straining_the_slab": 0.0, "straining_the_adsorbate": 0.0, "joining_the_two_in_those_shapes": -0.52}, "rVV10's_term_within_the_whole_eV": -0.36, "bader_charges_e": {"net_on_the_adsorbate's_atoms": 0.01}, "dipole_of_the_free_adsorbate_debye": 0.0, "work_function_clean_and_covered_eV": [3.53, 3.64], "vibrations": {"about": "Harmonic and unscaled. The slab is fixed. Modes against the surface are rough, and those under 100 cm⁻¹ aren't listed.", "free_per_cm": [614, 611, 611, 416, 218, 218, 218, 145, 145], "adsorbed_per_cm": [610, 607, 606, 415, 220, 220, 213, 148, 148], "change_of_zero_point_energy_on_adsorption_eV": 0.01}, "structure": {"about": "In Å, from the slab's nearest atom, with z along the outward normal.", "cell_ang": [[10.347, 0.0, 0.0], [-5.174, 8.961, 0.0], [0.0, 0.0, 31.0]], "adsorbate": ["Si -2.57 -1.46 2.51", "Cl -3.85 -2.88 1.84", "Cl -3.15 0.36 1.84", "Cl -2.57 -1.46 4.53", "Cl -0.70 -1.87 1.85"], "nearest_atoms_of_the_slab": ["H 0.00 0.00 0.00", "H -5.13 0.01 0.00", "H -2.58 -4.44 0.00", "O -2.56 1.52 -1.08", "O -5.16 -2.96 -1.08", "O 0.02 -2.96 -1.08", "O -5.15 0.02 -0.96", "O 0.02 0.02 -0.96", "O -2.56 -4.45 -0.96", "O -2.56 -1.47 -1.07"]}}, "as_the_other_functionals_relaxed_it": {"rev-vdW-DF2": {"lattice_longer_by_percent": 0.1, "distance_from_its_Cl_to_H_ang": 2.7}, "vdW-DF2": {"lattice_longer_by_percent": 2.5, "distance_from_its_Cl_to_H_ang": 2.76}}, "orbital_levels_from_the_vacuum_eV": {"about": "An empty level within 1.2 eV of the vacuum is left out.", "r²SCAN+rVV10": {"free_adsorbate": {"highest_filled": -8.47, "lowest_empty": -1.39}}}, "runs_below": "They are those on the slab with its adsorbate, and any that ran out of memory. The references' had like inputs, and are left out with their warnings. The first steps were stopped after six on purpose, which the DFT code can call a failure.", "run_times": ["relaxations with a learned potential, and not DFT (117 atoms): 27 s on one shared H100.", "search for poses with the learned potential PET-MAD-S 1.6.0 and D3 (117 atoms): 1,199 s on 16 vCPUs (AMD EPYC).", "r²SCAN+rVV10 first steps from several poses in the DFT code, 3 runs (117 atoms): 503 to 1,205 s each on 8 vCPUs (AMD EPYC).", "r²SCAN+rVV10 relaxation, 4 runs (117 atoms): 118 to 417 s each on 8 vCPUs (AMD EPYC).", "r²SCAN+rVV10 forces at displaced structures, for vibrations, in the DFT code (117 atoms): 2,786 s on 8 vCPUs (AMD EPYC).", "run in the DFT code that needed more memory, 2 runs: 444 to 769 s each on 8 vCPUs (AMD EPYC).", "r²SCAN+rVV10 single point (117 atoms): 422 s on 16 vCPUs (Intel Xeon).", "r²SCAN+rVV10 single point (117 atoms): 619 s on 8 vCPUs (AMD EPYC).", "rev-vdW-DF2 relaxation (117 atoms): 327 s on 8 vCPUs (AMD EPYC).", "rev-vdW-DF2 single point (117 atoms): 109 s on 8 vCPUs (AMD EPYC).", "vdW-DF2 relaxation (117 atoms): 238 s on 8 vCPUs (AMD EPYC).", "vdW-DF2 single point (117 atoms): 86 s on 16 vCPUs (AMD EPYC)."]}